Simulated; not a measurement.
{"formula": "Tl3YNp2Se6", "space_group": "C2/m", "property": "magnetic ordering temperature, exchange couplings and magnons", "method": {"name": "r²SCAN+rVV10 fit to collinear orders' energies, with a classical Monte Carlo", "program": "The DFT code and UppASD 6.0.2", "known_error": "Our tests had too few crystals with such spins to give its error."}, "notes": ["These values belong to the calculated collinear order, which may well not be the real one, and another order would have others.", "The couplings are from the energies of collinear orders, with the relaxed crystal held. 16 runs were made, in cells of up to 24 atoms. The k-meshes have 12 to 24 points.", "The Curie–Weiss temperature is much rougher than an ordering temperature, and can have the wrong sign where couplings compete.", "With the same couplings, quantum spins S would have mean-field and Curie–Weiss temperatures (S + 1)/S times as large as these classical ones.", "The remaining notes are on the crystal's structure and ground state.", "A partly filled 5f shell has several states in r²SCAN, and a calculation can end in one that is up to 0.1 eV per atom above the lowest, with another gap and another ranking of the magnetic orders.", "The ground state's moments on neptunium are the spins alone, without the orbital moments that spin–orbit coupling brings. The real moments on neptunium, and their order, may be quite different, or they may vanish.", "r²SCAN puts the filled 5f levels of neptunium too high and the empty ones too low, so the real gap may be much wider than r²SCAN's.", "With spin–orbit coupling a gap in r²SCAN+rVV10 is usually too narrow, so it needn't be nearer the real one than the gap without.", "r²SCAN+rVV10 can choose the wrong magnetic order, or give one to a crystal that really has none."], "caution": "Some of these results are doubtful; see the notes after them.", "values": {"curie_temperature_K": null}, "structure": {"cell": {"a": 7.323, "b": 12.678, "c": 8.025, "beta": 107.7}, "sites": [["Tl", "2a", 0, 0, 0], ["Tl", "4g", 0, 0.3317, 0], ["Y", "2d", 0, 0.5, 0.5], ["Np", "4h", 0, 0.1664, 0.5], ["Se", "4i", 0.2432, 0, 0.7101], ["Se", "8j", 0.2328, 0.3366, 0.7082]], "relaxed_in": "r²SCAN+rVV10", "starting_structure": "a calculated one from the Alexandria database"}, "ground_state": {"method": "r²SCAN+rVV10", "program": "dft", "energy_above_hull_meV_per_atom": 2, "magnetic_order": "ferromagnetic", "kind_of_order_is_decided_in_this_method": false}, "notes_on_the_results": {"notes": ["The fit is too poor for any of the figures below to be given as a value. Such a misfit comes from couplings of more than two spins, from orbitals that are filled differently in different orders, or from longer couplings than could be fitted.", "They are fitted to E = −Σ J e·e over pairs of unit vectors, so a positive J favours parallel spins. There are 7 couplings, out to 8.5 Å, which take in those of longer bonds. Of the couplings, 4 are too small to tell from none, and taken as none. The fit has no separate term for one bond within that reach, at 8.46 Å, so its coupling is either missing or taken in by others. The fit misses the energies by 0.53 meV per spin, where those energies span 4.9 meV per spin. The spins are Np 4.0 μB, by the orders' net moments. Spin–orbit coupling is left out, and the functional describes the f moments of Np badly, so what follows may be far from the truth.", "The chief couplings in meV, each with the first atom's number of such neighbours: Np–Np +1.75 (2 at 4.23 Å), +1.22 (1 at 4.23 Å), −0.29 (4 at 7.32 Å).", "All of one atom's couplings add up to: Np +3.55 meV.", "Cooled in UppASD, the model ends in a spiral or canted state, 0.07 meV per spin below this order. That gain is 4.0% of the cooled state's energy. In that state the Np–Np pairs at 4.23 Å that are parallel in this order have a mean cosine of +0.74, and the Np–Np pairs at 7.32 Å that are parallel in this order have a mean cosine of 0.00. The gain is under twice what the fit misses its own energies by, so it doesn't show which state is really lower.", "In a classical Monte Carlo (UppASD) the cooled state orders at 2.4 K, against 14 K in mean field. That state isn't the collinear order that was calculated. In one direction its order has next to no stiffness, since its layers or chains are hardly coupled or since couplings cancel, and a lone layer or chain of such spins never quite orders. So the Monte Carlo's figure is only an estimate: the temperature at which the order spreads across the finite sample that was simulated, or across one of its layers. Whether and where the real crystal orders would depend on its anisotropy and on quantum fluctuations, which are left out. The Curie–Weiss temperature is +14 K for these classical spins.", "The remaining notes are on the crystal's structure and ground state.", "The magnetic order is undecided, since the lowest states are too close to rank with confidence.", "The gap depends on the order: in r²SCAN+rVV10 and on the same k-points, another state, with opposed spins and no net moment, has a gap that is 0.39 eV wider."]}, "run_times": {"this_property": ["r²SCAN+rVV10 single point, 2 runs (12 atoms, 24 k-points, spin-polarised): 2.3 to 5.5 min each on 4 vCPUs (Intel Xeon).", "r²SCAN+rVV10 single point, 14 runs (24 atoms, spin-polarised): from 31 s (12 k-points) to 4.0 min (18 k-points) on 16 vCPUs, summing to 26 min.", "UppASD, classical Heisenberg Monte Carlo temperature scan with the model's ground state (2 spins and 7 couplings per cell, supercells of some thousands of spins): 50 s on 16 vCPUs (AMD EPYC).", "Together these used 7.6 vCPU-hours."]}}